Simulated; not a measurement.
{"formula": "In3GaAs4", "space_group": "P-43m", "property": "point defect", "of": {"defect": "interstitial H"}, "method": {"name": "HSE06 supercell at one k-point, with the atoms held where r²SCAN+rVV10 left them after a search in PBEsol, and corrected for its size", "program": "VASP 6.6.1, with our DFT code for the band gap and the permittivities, and pydefect 0.10.1 for the correction", "known_error": "Hydrogen's levels were 0.09 eV from measured ones on average in eight semiconductors."}, "notes": ["Charges from +1 to −1 were calculated, in a supercell of 48 atoms whose images lie 10.3 Å apart. There, at one mean-value k-point, away from Γ, VASP relaxed eleven defect structures with PBEsol, and then, with r²SCAN+rVV10, the best at each charge that the defect held. A relaxation stops, often at its first step in the second functional, once it is predicted to gain under 4 meV more in the first or 8 meV in the second, and that gain is counted. One that runs out of steps may have up to 50 meV left. The size correction (after Kumagai and Oba) uses a static permittivity of 14.5, from our DFT code's perturbation theory with r²SCAN. That functional gives this crystal a direct gap of only 0.28 eV, so the permittivity is a rough one, from a coarse k-mesh that avoids the points of high symmetry.", "A shallow level's depth isn't the hybrid's own, since the model takes its mass and permittivity from the study in r²SCAN."], "caution": "Some of these results are doubtful; see the notes after them.", "structure": {"cell": {"a": 5.973}, "sites": [["In", "3c", 0, 0.5, 0.5], ["Ga", "1a", 0, 0, 0], ["As", "4e", 0.2395, 0.2395, 0.2395]], "relaxed_in": "r²SCAN+rVV10", "starting_structure": "an ordered model of a disordered alloy, made by putting other elements into a structure from the Materials Project or the Crystallography Open Database and relaxing it with the learned potential PET-OMat"}, "values": {"host_band_gap_eV": 0.58, "stable_charges": [1, 0], "transition_levels": [{"charges": "+1/0", "above_valence_band_eV": 0.58, "below_conduction_band_eV": 0.0, "kind": "shallow donor"}]}, "ground_state": {"method": "r²SCAN+rVV10", "program": "our DFT code", "energy_above_hull_meV_per_atom": 15, "magnetic_order": "none"}, "notes_on_the_results": {"notes": ["VASP then ran HSE06 on three of the defect's structures and on the perfect cell, with the atoms held. Those are the states that were stable in r²SCAN or might become so, and the hybrid hasn't tested any other charge. The valence-band top is the perfect cell's highest level, moved by r²SCAN's step from its k-point to the true top, and the gap of 0.6 eV is HSE06's by our DFT code.", "As the Fermi level rises through the gap, the defect's charge goes from +1 to 0. (+1/0) is shallow: no deeper state of its electron was found, and a hydrogen-like model with a calculated band mass of 0.052 free-electron masses binds it by under 0.01 eV. No negative state was found to be stable in the gap (though the crossing (+1/−1) lies only 0.36 eV inside the conduction band).", "Counting from the valence-band top, the study from r²SCAN+rVV10's energies, in the same gap, has (+1/0) shallow, under 0.01 eV from the conduction-band bottom by a hydrogen-like model.", "At a charge of +1, it has 1 As at 1.52 Å.", "Only its likeliest places were calculated, so a lower one may have been missed. With so narrow a gap in r²SCAN the bands are far from parabolic, so the band mass is rough, and so is a shallow level's depth. Only the nearest neighbours are listed, so longer bonds may be left out.", "The remaining notes are on the crystal's structure and ground state.", "In r²SCAN+rVV10, a gap as narrow as this crystal's is often half the real one, or less."]}, "run_times": {"this_property": ["Our DFT code, r²SCAN single point, 2 runs (8 atoms): 9 s (54 k-points) and 15 s (256 k-points) on 4 vCPUs (Intel Xeon).", "Our DFT code, r²SCAN single point with band energies, 4 runs (8 atoms): from 9 s (5×5×5 k-mesh, bands at 4 k-points) to 16 s (108 k-points, bands at 51 k-points) on 4 vCPUs, summing to 47 s.", "Our DFT code, HSE06 single point with band energies, 2 runs (8 atoms, 5×5×5 k-mesh): 37 s (bands at 1 k-point) and 44 s (bands at 3 k-points) on 16 vCPUs (AMD EPYC).", "Our DFT code, r²SCAN DFPT permittivity and Born charges with their ground state (8 atoms, 54 k-points): 3.3 min on 4 vCPUs (Intel Xeon).", "Our DFT code, r²SCAN DFPT Γ-point phonons with their ground state (8 atoms, 54 k-points): 17 min on 4 vCPUs (Intel Xeon).", "pydefect, finite-size charge corrections, 15 runs: 2 s each on 4 vCPUs (Intel Xeon), summing to 30 s.", "Its runs, timed or not, include those on the perfect crystal, and the semilocal search for the defect's structures."]}}